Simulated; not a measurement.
{"formula": "Sc12Ni5Sn", "space_group": "Immm", "property": "Bader charges", "method": {"name": "r²SCAN, with Bader's analysis of the density", "program": "our DFT code", "known_error": "In our tests on over 100 crystals, our DFT code's and VASP's mean charges of an element differed by 0.01 e in the median, and by about 0.3 e at most, in perchlorates, where our DFT code's match a calculation with all the electrons."}, "notes": ["Sites are numbered by element in the order of the structure's list, and are given only where an element's atoms differ by 0.05 e or more.", "A Bader charge is not an oxidation state: in a salt it's usually smaller, and in an alloy it also counts how the atoms share the space.", "Our own script averages the atoms' charges, and gives any maximum of the density on a bond between two like atoms of a non-metal or metalloid to those atoms.", "Electrons between the atoms, as in an electride, count as an atom's unless the density has a maximum there.", "The values leave out spin–orbit coupling."], "caution": "The crystal's structure or ground state is in some doubt; see the notes after the results.", "structure": {"cell": {"a": 8.714, "b": 8.816, "c": 9.233}, "sites": [["Sc", "8l", 0, 0.1966, 0.217], ["Sc", "8m", 0.3013, 0, 0.3224], ["Sc", "8n", 0.2878, 0.1822, 0], ["Ni", "2a", 0, 0, 0], ["Ni", "4g", 0, 0.358, 0], ["Ni", "4j", 0.5, 0, 0.1284], ["Sn", "2c", 0.5, 0.5, 0]], "relaxed_in": "r²SCAN", "starting_structure": "a calculated one from the Alexandria database"}, "values": {"mean_charges_e": {"Sc": 1.14, "Ni": -2.24, "Sn": -2.5}, "charges_of_unlike_sites_e": {"Sc1": 0.87, "Sc2": 1.24, "Sc3": 1.31, "Ni1": -2.53, "Ni2": -2.13, "Ni3": -2.2}, "mean_basin_volumes_Å3": {"Sc": 15.1, "Ni": 26.5, "Sn": 41.7}}, "ground_state": {"method": "r²SCAN", "program": "our DFT code", "energy_above_hull_meV_per_atom": 0, "magnetic_order": "ferromagnetic", "kind_of_order_is_decided_in_this_method": false}, "notes_on_the_results": {"notes": ["The remaining notes are on the crystal's structure and ground state.", "The magnetic order is undecided, since the lowest states are too close to rank with confidence. DFT often gives a metal weak moments that the real one lacks, so this one's may not be real."]}, "run_times": {"this_property": ["Our DFT code, r²SCAN single point with Bader charges (18 atoms, 256 k-points, spin-polarised): 1.8 min on 16 vCPUs (AMD EPYC)."]}}